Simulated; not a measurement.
{"material": "Pm-3m LuMg(110) on Cmcm Zr₃AlN(010)", "family": "joints between two conductors", "design": {"substrate": "Zr3AlN", "film": "LuMg", "fit": 1}, "method": "One abrupt interface between two stoichiometric slabs in vacuum, at 0 K, with the film strained to the substrate. Indices are on the axes of each space group's standard setting. Each crystal was relaxed beforehand in r²SCAN+rVV10 in VASP. The learned potential PET-MAD ranked its faces and endings, and with D3 chose the arrangement, and but for magnetic metals and some other magnets set the film's thinning and inner displacements and each slab's far face, which DFT holds as they are. r²SCAN+rVV10 in our DFT code (PAW, 480 eV, dipole correction) relaxed up to 6 Å on each side of the interface, and the same atoms of each slab alone, for up to three pairs of endings. The values are those of the pair with the highest work of separation less the cost of its two cuts, which is the potential's less what the bare slabs gain in DFT.", "check_against_measurements": {"summary": "The works were compared with published values for 30 pairs. The 6 pairs of solid elements, whose values rest on estimated surface energies, were 0.27 J/m² off (root mean square), but the 24 of a metal on a carbide, nitride or boride, mostly measured as liquid drops and then raised by 28% (the median by which the solid metals' calculated surface energies exceed their liquids' measured surface tensions), were 1.3 J/m² too high on average, and their differences hardly beat predicting none (1.15 against 1.26 J/m²). The work functions of 41 faces, nearly all of elements, were 0.31 eV off, and 0.11 eV too low on average. Works between other compounds, and the distance, are unchecked. About a fifth of the library was added after this comparison: most of its magnets, ordered alloys and semimetals, every crystal of over 24 atoms, and those with Pr, Nd or a noble gas.", "properties": {"work of separation": {"bar": "missed, with an error in a change of 1.18 J/m², against a bar of 0.45 and 1.44 for predicting no change", "least_change_taken_as_resolved": "1.45 J/m²"}, "contact potential": {"bar": "missed, with an error in a change of 0.41 eV, against a bar of 0.30 and 0.82 for predicting no change", "least_change_taken_as_resolved": "0.45 eV"}}}, "known_limit": "Where our DFT code holds a lanthanide's 4f shell in the core, it uses pslibrary's PAW files with an added f projector. That projector was set by agreement with VASP, so a repeat in VASP isn't wholly independent.", "warnings": ["The 4f electrons of Lu are held in the core, as for a trivalent atom, by pslibrary's PAW files with an added f projector that was set by agreement with VASP.", "Nothing tests how far the two crystals would react in time, or whether this interface could be grown. Other faces, endings or oxygen contents can give very different values."], "substrate": {"formula": "Zr3AlN", "space_group": "Cmcm", "lattice_lengths_A": [3.361, 11.527, 8.983], "face": "(010)", "cells_in_the_ending": 1, "outer_planes_before_relaxing": "Al₂, Zr₂ at 1.5 Å, Zr at 2.4 Å, N₂ at 2.9 Å", "on_the_relaxed_bare_face": "each element's outermost atom lies at a depth of 0.0 Å for Al, 1.4 Å for Zr and 2.9 Å for N", "bare_work_function_eV": 4.11}, "film": {"formula": "LuMg", "space_group": "Pm-3m", "lattice_lengths_A": [3.71, 3.71, 3.71], "face": "(110)", "cells_in_the_ending": 1, "outer_planes_before_relaxing": "LuMg, LuMg at 2.6 Å", "on_the_relaxed_bare_face": "each element's outermost atom lies at a depth of 0.0 Å for Mg and 0.3 Å for Lu", "note": "The lattice lengths are the unstrained crystal's, and the bare levels the strained film's.", "bare_work_function_eV": 3.85}, "fit": "3 cells of LuMg(110) on 2 of Zr₃AlN(010), with [1-11] along [100], in 60.4 Å² and 70 atoms; the film is strained by +4.6% and −1.1% in the plane and −0.4% along its normal", "values": {"work_of_separation_J_per_m2": 2.95, "shortest_distance_across_A": 2.74, "contact_potential_eV": -0.26}, "standard_errors": {}, "definitions": {"work_of_separation_J_per_m2": "The energy to part the interface into two relaxed slabs, with the film still strained.", "shortest_distance_across_A": "The shortest distance between an atom of the substrate and one of the film.", "contact_potential_eV": "The film's work function less the substrate's, on the bare faces that join."}, "search": ["the learned potential PET-MAD, with D3's dispersion, relaxed 30 placings of 3 pairs of endings, and has a work of separation of 3.09 J/m² for this one", "Zr₃AlN ends, before relaxing and in one cell of its face, in Al₂, Zr₂ at 1.5 Å, Zr at 2.4 Å, N₂ at 2.9 Å", "LuMg ends, before relaxing and in one cell of its face, in LuMg, LuMg at 2.6 Å"], "other_endings": ["in the same DFT with Zr₃AlN ending in Zr₂, Zr at 0.9 Å, N₂ at 1.5 Å, Zr at 2.0 Å, which ranks 0.15 J/m² behind: contact potential −0.13 eV and work of separation 2.78 J/m², with a bare work function of 3.98 eV for Zr₃AlN and Mg–Zr nearest across (its joined cell's furthest atom, of Mg, moved 0.32 Å)", "in the same DFT with Zr₃AlN ending in Al, Zr₂ at 1.5 Å, Zr at 2.4 Å, N₂ at 2.9 Å (the cut goes through a plane of Al₂, and leaves it partly filled, with Al), which ranks 0.29 J/m² behind: contact potential −0.94 eV and work of separation 2.60 J/m², with a bare work function of 4.79 eV for Zr₃AlN and Mg–Al nearest across (its joined cell's furthest atom, of Mg, moved 0.71 Å)"], "bonding": "shortest distance across 2.74 Å (Mg–Al, the film's atom first); contacts within 1.17 times their covalent radii and 0.7 Å of both atoms' shortest: Mg–Al 9.9 per nm² at 2.74–2.93 Å, Lu–Al 13.2 per nm² at 2.88–3.25 Å, Mg–Zr 6.6 per nm² at 3.37–3.44 Å, Lu–Zr 3.3 per nm² at 3.58 Å", "structure": {"cell_A": [[6.722, 0.0, 0.0], [0.0, 8.983, 0.0], [0.0, 0.0, 35.84]], "symbols": "Zr Zr Zr N N Zr Zr Zr Al Al Zr Zr Zr N N Zr Zr Zr Al Al Zr Zr Zr N N Zr Zr Zr Al Al Zr Zr Zr N N Zr Zr Zr Al Al Lu Mg Lu Mg Lu Mg Lu Mg Lu Mg Lu Mg Lu Mg Lu Mg Lu Mg Lu Mg Lu Mg Lu Mg Lu Mg Lu Mg Lu Mg", "substrate_atoms": 40, "positions_from_the_learned_potential_A": [[1.68, 8.39, 6.84], [1.68, 5.09, 6.84], [0.0, 2.25, 7.69], [0.0, 8.92, 8.18], [6.72, 4.56, 8.18], [0.0, 6.74, 8.89], [1.68, 0.4, 9.66], [1.68, 4.09, 9.65], [1.68, 6.74, 11.15], [0.0, 2.25, 11.11], [6.72, 8.63, 12.49], [0.0, 4.84, 12.49], [1.67, 2.25, 13.45], [1.68, 8.98, 13.95], [1.68, 4.48, 13.96], [1.67, 6.73, 14.4], [6.72, 0.34, 15.44], [0.01, 4.15, 15.44], [0.03, 6.74, 16.78], [1.69, 2.27, 16.68], [5.04, 8.39, 6.84], [5.04, 5.09, 6.84], [3.36, 2.25, 7.69], [3.36, 8.92, 8.18], [3.36, 4.56, 8.18], [3.36, 6.74, 8.89], [5.04, 0.4, 9.66], [5.04, 4.09, 9.65], [5.04, 6.74, 11.15], [3.36, 2.25, 11.11], [3.36, 8.63, 12.48], [3.36, 4.85, 12.49], [5.05, 2.25, 13.45], [5.04, 0.01, 13.96], [5.04, 4.49, 13.96], [5.06, 6.74, 14.42], [3.36, 0.33, 15.41], [3.37, 4.16, 15.41], [3.34, 6.74, 16.73], [5.03, 2.23, 16.67], [4.48, 8.23, 28.79], [1.12, 8.23, 29.0], [6.72, 6.73, 26.41], [5.61, 0.75, 26.3], [4.48, 8.23, 23.78], [1.12, 8.23, 23.78], [0.0, 6.73, 20.98], [5.49, 0.71, 21.3], [4.95, 8.44, 18.45], [1.63, 8.5, 18.26], [6.72, 2.25, 28.79], [3.36, 2.25, 29.0], [2.24, 0.74, 26.41], [1.12, 3.74, 26.3], [6.72, 2.24, 23.78], [3.36, 2.24, 23.78], [2.17, 0.71, 21.27], [1.25, 3.77, 21.31], [6.72, 2.25, 18.99], [3.36, 2.23, 18.82], [2.24, 5.24, 28.79], [5.6, 5.24, 29.0], [4.48, 3.74, 26.41], [3.37, 6.73, 26.3], [2.24, 5.24, 23.78], [5.6, 5.24, 23.78], [4.55, 3.77, 21.26], [3.37, 6.74, 20.94], [1.78, 5.02, 18.47], [5.1, 4.99, 18.24]], "relaxed_positions_A": [[1.68, 8.39, 6.84], [1.68, 5.09, 6.84], [0.0, 2.25, 7.69], [0.0, 8.92, 8.18], [6.72, 4.56, 8.18], [0.0, 6.74, 8.89], [1.68, 0.4, 9.66], [1.68, 4.09, 9.65], [1.68, 6.74, 11.15], [0.0, 2.25, 11.11], [6.73, 8.62, 12.51], [-0.0, 4.85, 12.51], [1.68, 2.25, 13.45], [1.68, 8.98, 13.96], [1.68, 4.49, 13.97], [1.67, 6.73, 14.42], [6.72, 0.38, 15.44], [0.01, 4.11, 15.44], [0.01, 6.74, 16.76], [1.71, 2.26, 16.78], [5.04, 8.39, 6.84], [5.04, 5.09, 6.84], [3.36, 2.25, 7.69], [3.36, 8.92, 8.18], [3.36, 4.56, 8.18], [3.36, 6.74, 8.89], [5.04, 0.4, 9.66], [5.04, 4.09, 9.65], [5.04, 6.74, 11.15], [3.36, 2.25, 11.11], [3.36, 8.62, 12.5], [3.37, 4.85, 12.5], [5.05, 2.24, 13.45], [5.04, 0.0, 13.97], [5.05, 4.49, 13.97], [5.05, 6.74, 14.43], [3.36, 0.37, 15.41], [3.37, 4.12, 15.41], [3.36, 6.74, 16.72], [5.01, 2.23, 16.78], [4.48, 8.24, 28.89], [1.12, 8.24, 29.1], [6.72, 6.74, 26.51], [5.61, 0.75, 26.4], [4.48, 8.24, 23.88], [1.12, 8.24, 23.88], [0.0, 6.74, 21.05], [5.44, 0.7, 21.39], [4.95, 8.45, 18.49], [1.63, 8.52, 18.27], [6.72, 2.25, 28.89], [3.37, 2.25, 29.1], [2.24, 0.75, 26.51], [1.13, 3.74, 26.4], [6.72, 2.25, 23.88], [3.36, 2.25, 23.88], [2.11, 0.71, 21.37], [1.28, 3.79, 21.39], [6.72, 2.25, 19.09], [3.36, 2.24, 18.97], [2.24, 5.24, 28.89], [5.61, 5.24, 29.1], [4.48, 3.74, 26.51], [3.37, 6.74, 26.4], [2.24, 5.24, 23.88], [5.6, 5.24, 23.88], [4.61, 3.79, 21.37], [3.36, 6.74, 21.01], [1.78, 5.02, 18.5], [5.1, 4.95, 18.26]], "largest_force_eV_per_A": 0.023}, "run_times": ["structure search with the learned potential PET-MAD and D3 (70 atoms): 192 s on 16 vCPUs (AMD EPYC).", "r²SCAN+rVV10 relaxation of a slab in our DFT code, 4 runs (30 to 70 atoms): 72 to 654 s each on 16 vCPUs (AMD EPYC).", "r²SCAN+rVV10 single point of a slab in our DFT code, 4 runs (30 to 70 atoms): 46 to 574 s each on 16 vCPUs (AMD EPYC).", "r²SCAN+rVV10 relaxation of a slab in our DFT code, 3 runs (40 atoms): 44 to 87 s each on 16 vCPUs (AMD EPYC).", "r²SCAN+rVV10 single point of a slab in our DFT code, 3 runs (40 atoms): 31 to 42 s each on 16 vCPUs (AMD EPYC)."]}